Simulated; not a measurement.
{"formula": "Y3Mg3Pd2Au", "space_group": "P-62m", "property": "Mössbauer parameters", "of": {"nucleus": "197Au"}, "method": {"name": "r²SCAN", "program": "dft", "known_error": "Those of linear gold(I) were 11 to 38% too small, and those of square-planar gold(III) up to 1.9 mm/s off, most of all where the measured one is near zero."}, "notes": ["Spin–orbit coupling is left out, which can move the gradients at and beside Au. In our tests it moved some heavy elements' by next to nothing, and Bi's in Bi₂Se₃ by over half.", "The line was fitted to shifts from −1.47 to +2.45 mm/s, so one outside that range may be further off."], "structure": {"cell": {"a": 7.443, "c": 4.119}, "sites": [["Y", "3f", 0.4136, 0, 0], ["Mg", "3g", 0.7524, 0, 0.5], ["Pd", "2d", "1/3", "2/3", 0.5], ["Au", "1a", 0, 0, 0]], "relaxed_in": "r²SCAN", "starting_structure": "a calculated one from the Open Quantum Materials Database"}, "values": {"sites": {"Au": {"isomer_shift_mm_per_s": null, "quadrupole_splitting_mm_per_s": 0.72, "Vzz_1e21_V_per_m2": 6.81, "asymmetry": 0, "Vzz_axis": "along c"}}}, "ground_state": {"method": "r²SCAN", "program": "dft", "energy_above_hull_meV_per_atom": 8, "magnetic_order": "none"}, "notes_on_the_results": {"notes": ["The parameters are for atoms at rest. Velocities are for the γ ray of 77.3 keV. The splitting has the sign of eQVzz, for the ground level's tabulated quadrupole moment Q of +547 mb (Stone, IAEA, INDC(NDS)-0833, 2021).", "At Au the isomer shift comes out as +6.45 mm/s.", "At Au, a coarser mesh of k-points changes the quadrupole splitting by 0.10 mm/s.", "By Löwdin's projections in the DFT code, Au's d orbitals hold 9.72 electrons, and dxy + dx²−y² − (dxz + dyz)/2 − dz² is −0.04, with z along the axis of Vzz. These counts move charge from anions to cations, so they compare only between sites with like neighbours, and to about 0.03 electron. A positive imbalance makes Vzz more positive, but uneven p orbitals, which aren't counted, often outweigh it.", "The isomer shift is against a source in Pt, from the density at the nucleus by a straight line that is fitted to the measured shifts of 12 sites. It misses those by nearly a fifth of their range, so the shift isn't given as a value."]}, "run_times": {"this_property": ["r²SCAN single point with electric field gradients (9 atoms, 2,420 k-points): 64 s on 4 vCPUs (Intel Xeon).", "r²SCAN single point with electric field gradients on a coarser k-mesh as a check (9 atoms, 1,296 k-points): 47 s on 4 vCPUs (Intel Xeon).", "r²SCAN single point (9 atoms, 588 k-points): 31 s on 4 vCPUs (AMD EPYC).", "Together these used 9.5 vCPU-minutes."]}}